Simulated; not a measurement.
{"material": "amorphous SiO₂/largely crystalline HfO₂ with an oxide layer of 75% Th and 25% B", "family": "dipole layers between amorphous silica and largely crystalline hafnia", "design": {"dopant": "B", "codopant": "Th", "share": 75}, "added_cations_1e14_per_cm2": {"B": 1.81, "Th": 5.44}, "method": "Learned potentials made this structure. NEP89 quenched the two films, and PET-MAD relaxed them, and then, with every mass set to 25 u, melted the middle of the stack at 5000 K, held it at 3200 K for 4.5 ps, cooled it to 1400 K in 9 ps and then to 100 K, and relaxed it. r²SCAN at 500 eV (PAW, Γ point, dipole correction) then relaxed it for up to 12 steps, towards 0.12 eV/Å. Atoms tagged 0 stayed where the potentials put them, and those tagged 2 moved as one body. The undoped stacks' and crystalline oxides' values were calculated beforehand in the DFT code, with the same PAW files. A threshold shift is the vacuum step of a blank, which is the same stack with a layer of HfO₂, less this stack's.", "check_against_measurements": "This method missed its check: for six elements, differences between mean shifts were 0.32 V off, where 0.25 was allowed and predicting no change gives 0.44. That supports a large change's direction, and not its size. The other quantities are unchecked. No measured shift was compared for B. No measured shift was compared for Th.", "limits": "There is no silicon channel, gate metal or fixed charge, and the layer was put at the interface by hand. The potentials have no explicit long-range electrostatics. PET-MAD's energies favour large dipoles more than r²SCAN's do, so it probably exaggerates differences between layers. The slab's free faces can set its gap. The melt's height is fixed by an assumed volume for each oxide, which the added thickness mostly repeats.", "note": "This is one small glass. Its step scatters from glass to glass by 0.6 to 1.2 V, depending on the layer, so only the mean of many is a prediction. A state's shares are as the DFT code divides it among the atoms, and another division would give other shares.", "zero_of_the_shifts": "The blank only adds HfO₂ to HfO₂, which should shift nothing, yet its vacuum step lies 0.26 ± 0.05 V from that of the stack with no layer, for an unknown cause. So the zero of these shifts is unsure by about that much, and those from the blank were mostly more negative than the measured ones.", "threshold_shift_of_all_cells_V": {"mean": -0.376, "standard_error": 0.064, "cells": 128, "mean_from_the_stack_with_no_layer": -0.111}, "r2SCAN": {"vacuum_step_hafnia_less_silica_eV": -0.903, "slab_gap_eV": 4.073, "highest_filled_state_shares": {"Si": 0.0, "O": 0.94, "Hf": 0.06, "Th": 0.0, "B": 0.0}, "lowest_empty_state_shares": {"Si": 0.02, "O": 0.4, "Hf": 0.21, "Th": 0.37, "B": 0.0}, "threshold_shift_V": -0.938, "largest_force_left_eV_per_angstrom": 0.083, "dopants": {"B": {"effective_coordination_number": 2.88, "oxygen_bond_angstrom": 1.368, "share_of_its_oxygens_on_Si": 0.33, "share_of_its_oxygens_on_Hf": 0.17}, "Th": {"effective_coordination_number": 5.69, "oxygen_bond_angstrom": 2.332, "share_of_its_oxygens_on_Si": 0.55, "share_of_its_oxygens_on_Hf": 0.48}}, "Si_O_Si_bridges": 39, "oxygens_on_one_Si": 18, "O_O_bonds": 0}, "structure_from_the_learned_potentials": {"cell_angstrom": [10.5, 10.5, 30.0], "elements": "Si O O O O Si Si O O O Si O Si O O Si Si O Si Si O O O O O O O Si O O Si O O O O O O O Si O Si Si O O Si O Si O O O O Si O O O O Si O O O Si O O Si O O Si O O Si Si Si O O O O Hf O O Hf Hf O O O O O Hf O O O O O Hf O O O Hf O O O O O O Hf O O Hf Hf Hf O O O O O Hf O O Hf Hf Hf O O Hf O O Hf O O O O Hf Hf O O Hf O Hf O Hf Hf O Hf Hf O Th O Th Th O O O O O O B Th Th O O O O B O Th O O O", "tags": "11111010010010001101010101001101001111001001101010010010000111100101101111211121121112111212112221221111212212122111111222222121212211222212222211111111111111111111111", "positions_angstrom": [[5.638, 0.676, 14.134], [6.935, 1.048, 13.243], [2.783, 8.731, 10.737], [1.679, 10.39, 18.975], [0.216, 4.941, 12.605], [1.683, 9.349, 6.104], [9.059, 7.187, 9.692], [3.358, 4.165, 8.699], [4.925, 0.256, 5.861], [0.1, 9.224, 11.754], [9.61, 0.079, 6.288], [5.833, 0.377, 8.328], [2.724, 1.996, 11.657], [0.012, 7.313, 8.98], [5.95, 8.423, 5.532], [5.747, 9.278, 8.598], [8.698, 2.331, 10.137], [1.298, 2.829, 11.733], [7.364, 8.308, 6.376], [7.6, 2.43, 12.692], [2.105, 6.207, 7.947], [9.114, 6.746, 11.233], [8.967, 1.576, 6.11], [9.652, 8.66, 14.848], [4.511, 8.769, 7.652], [5.367, 8.71, 10.051], [7.072, 8.589, 7.959], [4.584, 9.181, 6.058], [9.252, 0.865, 10.598], [2.196, 0.507, 12.075], [1.116, 0.447, 8.409], [6.93, 3.757, 13.372], [8.209, 4.13, 6.8], [3.106, 8.949, 5.38], [5.183, 2.084, 14.847], [6.138, 5.093, 15.391], [7.412, 2.579, 11.085], [5.657, 10.313, 15.553], [8.014, 2.541, 7.032], [8.266, 6.064, 8.7], [7.473, 4.735, 14.557], [0.682, 6.831, 7.575], [0.907, 7.991, 6.497], [1.964, 8.617, 13.179], [0.277, 8.852, 15.971], [1.533, 2.036, 8.394], [1.816, 1.24, 16.545], [8.243, 2.182, 8.604], [1.472, 5.088, 10.285], [2.145, 10.183, 7.415], [6.48, 2.259, 6.624], [1.806, 9.47, 11.808], [10.131, 0.107, 7.845], [10.202, 5.732, 6.919], [9.572, 1.838, 15.758], [7.892, 6.78, 6.207], [8.597, 5.654, 7.15], [3.987, 2.076, 7.434], [8.492, 9.428, 5.968], [8.81, 8.851, 9.852], [0.513, 4.15, 11.198], [3.785, 6.459, 9.946], [9.768, 3.556, 10.319], [5.31, 1.259, 7.065], [0.48, 10.253, 5.41], [3.35, 1.984, 10.14], [3.064, 2.584, 8.632], [0.921, 10.248, 9.837], [1.429, 7.749, 15.47], [2.675, 5.5, 9.267], [4.144, 7.846, 10.717], [9.889, 9.914, 10.418], [0.229, 2.493, 20.458], [3.808, 5.176, 20.883], [2.018, 9.202, 22.806], [9.145, 5.196, 18.918], [7.251, 9.514, 19.092], [3.568, 8.047, 16.996], [9.017, 9.202, 22.804], [2.083, 6.332, 16.8], [2.002, 6.206, 20.502], [3.769, 8.876, 24.618], [1.671, 5.323, 18.571], [5.75, 8.402, 19.938], [0.577, 7.613, 20.29], [2.014, 1.229, 22.604], [8.837, 1.437, 20.501], [0.3, 5.118, 20.946], [2.806, 2.839, 19.602], [5.518, 3.95, 22.804], [8.987, 0.114, 18.825], [9.018, 3.954, 22.808], [5.344, 6.575, 20.502], [3.942, 2.961, 16.886], [3.767, 1.183, 24.559], [0.266, 6.435, 24.569], [3.769, 10.315, 23.088], [0.079, 8.36, 17.495], [7.268, 6.434, 24.564], [2.019, 3.954, 22.803], [1.503, 4.942, 15.506], [7.439, 0.005, 20.913], [3.432, 7.406, 19.784], [5.432, 1.53, 16.909], [0.27, 3.624, 24.618], [7.051, 8.26, 17.473], [5.517, 7.729, 24.194], [0.267, 10.317, 23.089], [7.372, 4.001, 19.319], [7.266, 3.624, 24.62], [7.292, 2.058, 16.518], [0.267, 8.877, 24.618], [9.015, 1.23, 22.608], [8.881, 2.762, 18.701], [4.054, 4.006, 18.544], [1.07, 2.286, 17.546], [7.527, 2.915, 20.864], [0.198, 3.62, 18.874], [9.223, 6.451, 20.487], [9.017, 7.73, 24.195], [9.019, 6.481, 22.61], [3.769, 6.434, 24.566], [5.517, 2.478, 24.194], [5.515, 1.229, 22.608], [0.267, 1.184, 24.561], [1.937, 1.276, 20.516], [7.266, 8.875, 24.619], [4.488, 10.408, 13.335], [5.515, 6.477, 22.611], [8.384, 5.991, 14.116], [9.018, 2.478, 24.194], [2.017, 7.731, 24.198], [0.151, 0.023, 20.991], [7.269, 5.632, 20.826], [0.268, 5.069, 23.095], [5.519, 9.2, 22.802], [3.768, 5.067, 23.093], [7.268, 1.182, 24.565], [10.448, 9.302, 19.306], [7.268, 5.066, 23.092], [2.016, 6.481, 22.613], [2.018, 2.478, 24.19], [7.269, 10.316, 23.091], [3.767, 3.624, 24.618], [5.67, 6.975, 16.626], [1.059, 10.315, 15.992], [10.073, 7.168, 13.205], [3.318, 9.379, 14.905], [4.685, 7.539, 12.196], [2.003, 2.022, 15.094], [4.677, 7.535, 14.541], [8.526, 3.875, 15.524], [3.825, 5.437, 16.848], [5.657, 5.538, 18.772], [8.436, 2.494, 16.003], [3.82, 3.851, 14.682], [3.801, 9.5, 18.935], [3.296, 0.522, 16.875], [3.862, 5.64, 13.381], [5.745, 2.952, 18.618], [3.635, 2.724, 12.733], [4.399, 6.859, 13.343], [3.535, 0.043, 20.897], [0.173, 3.222, 14.398], [5.686, 0.147, 18.37], [8.674, 8.18, 19.772], [9.171, 2.448, 13.026]]}, "structure_after_r2SCAN": {"cell_angstrom": [10.5, 10.5, 30.0], "elements": "Si O O O O Si Si O O O Si O Si O O Si Si O Si Si O O O O O O O Si O O Si O O O O O O O Si O Si Si O O Si O Si O O O O Si O O O O Si O O O Si O O Si O O Si O O Si Si Si O O O O Hf O O Hf Hf O O O O O Hf O O O O O Hf O O O Hf O O O O O O Hf O O Hf Hf Hf O O O O O Hf O O Hf Hf Hf O O Hf O O Hf O O O O Hf Hf O O Hf O Hf O Hf Hf O Hf Hf O Th O Th Th O O O O O O B Th Th O O O O B O Th O O O", "tags": "11111010010010001101010101001101001111001001101010010010000111100101101111211121121112111212112221221111212212122111111222222121212211222212222211111111111111111111111", "positions_angstrom": [[5.861, 0.338, 14.065], [7.138, 0.729, 13.149], [2.835, 8.632, 10.859], [2.007, 9.73, 18.981], [0.3, 4.76, 12.639], [1.683, 9.349, 6.104], [9.072, 7.143, 9.708], [3.358, 4.165, 8.699], [4.925, 0.256, 5.861], [0.183, 9.136, 11.77], [9.61, 0.079, 6.288], [5.833, 0.377, 8.328], [2.771, 1.9, 11.615], [0.012, 7.313, 8.98], [5.95, 8.423, 5.532], [5.747, 9.278, 8.598], [8.753, 2.258, 10.122], [1.354, 2.729, 11.598], [7.364, 8.308, 6.376], [7.783, 2.152, 12.682], [2.105, 6.207, 7.947], [9.154, 6.603, 11.212], [8.967, 1.576, 6.11], [9.933, 8.133, 15.072], [4.511, 8.769, 7.652], [5.38, 8.676, 10.057], [7.072, 8.589, 7.959], [4.584, 9.181, 6.058], [9.36, 0.803, 10.536], [2.214, 0.44, 12.052], [1.116, 0.447, 8.409], [7.122, 3.434, 13.442], [8.209, 4.13, 6.8], [3.106, 8.949, 5.38], [5.445, 1.718, 14.836], [6.406, 4.653, 15.525], [7.49, 2.426, 11.107], [5.983, 9.943, 15.444], [8.014, 2.541, 7.032], [8.266, 6.064, 8.7], [7.706, 4.413, 14.598], [0.682, 6.831, 7.575], [0.907, 7.991, 6.497], [2.03, 8.599, 13.314], [0.694, 8.237, 16.041], [1.533, 2.036, 8.394], [2.093, 0.702, 16.6], [8.243, 2.182, 8.604], [1.469, 5.079, 10.287], [2.145, 10.183, 7.415], [6.48, 2.259, 6.624], [1.869, 9.381, 11.925], [10.131, 0.107, 7.845], [10.202, 5.732, 6.919], [9.795, 1.504, 15.723], [7.892, 6.78, 6.207], [8.597, 5.654, 7.15], [3.987, 2.076, 7.434], [8.492, 9.428, 5.968], [8.832, 8.795, 9.924], [0.55, 4.072, 11.176], [3.807, 6.425, 9.955], [9.789, 3.514, 10.31], [5.31, 1.259, 7.065], [0.48, 10.253, 5.41], [3.418, 1.937, 10.113], [3.064, 2.584, 8.632], [0.974, 10.156, 9.79], [1.816, 7.221, 15.354], [2.675, 5.5, 9.267], [4.208, 7.772, 10.78], [9.975, 9.831, 10.43], [0.5, 1.769, 20.539], [4.114, 4.502, 20.817], [2.31, 8.451, 22.778], [9.423, 4.509, 18.897], [7.64, 8.851, 18.887], [3.865, 7.574, 17.04], [9.309, 8.451, 22.776], [2.311, 5.829, 16.811], [2.305, 5.582, 20.492], [4.06, 8.125, 24.59], [2.02, 4.705, 18.588], [6.11, 7.569, 19.464], [0.831, 6.924, 20.368], [2.306, 0.478, 22.576], [9.126, 0.712, 20.482], [0.605, 4.399, 20.89], [3.033, 2.206, 19.643], [5.809, 3.199, 22.776], [9.392, -0.587, 18.759], [9.31, 3.203, 22.78], [5.637, 5.909, 20.47], [4.208, 2.476, 16.889], [4.059, 0.432, 24.531], [0.558, 5.684, 24.541], [4.061, 9.564, 23.06], [0.714, 7.519, 17.526], [7.56, 5.683, 24.536], [2.31, 3.202, 22.775], [1.815, 4.425, 15.479], [7.753, -0.768, 20.824], [3.744, 6.886, 19.998], [5.727, 1.067, 16.89], [0.562, 2.873, 24.59], [7.601, 7.737, 17.207], [5.809, 6.978, 24.166], [0.558, 9.566, 23.061], [7.63, 3.252, 19.31], [7.558, 2.873, 24.592], [7.541, 1.89, 16.581], [0.558, 8.126, 24.59], [9.307, 0.479, 22.58], [9.201, 2.06, 18.771], [4.264, 3.423, 18.595], [1.352, 1.693, 17.641], [7.784, 2.172, 20.858], [0.494, 2.988, 19.002], [9.496, 5.755, 20.45], [9.309, 6.979, 24.167], [9.31, 5.73, 22.582], [4.061, 5.682, 24.538], [5.809, 1.727, 24.166], [5.807, 0.478, 22.58], [0.559, 0.432, 24.533], [2.212, 0.602, 20.518], [7.558, 8.124, 24.591], [4.645, 10.139, 13.297], [5.807, 5.726, 22.583], [8.436, 5.752, 14.107], [9.309, 1.727, 24.166], [2.308, 6.98, 24.17], [0.453, -0.729, 20.977], [7.551, 4.909, 20.806], [0.56, 4.318, 23.067], [5.81, 8.449, 22.774], [4.06, 4.316, 23.065], [7.56, 0.432, 24.537], [10.803, 8.59, 19.313], [7.56, 4.315, 23.064], [2.308, 5.73, 22.585], [2.31, 1.728, 24.162], [7.561, 9.566, 23.063], [4.059, 2.874, 24.59], [5.982, 6.495, 16.78], [1.342, 9.74, 16.165], [10.102, 6.922, 13.206], [3.652, 8.95, 14.9], [4.761, 7.388, 12.25], [2.207, 1.459, 15.148], [5.079, 7.163, 14.575], [8.853, 3.583, 15.466], [4.076, 4.985, 16.865], [5.925, 4.854, 18.769], [8.697, 2.22, 15.986], [4.153, 3.546, 14.748], [4.159, 8.936, 18.935], [3.61, 0.017, 16.886], [4.395, 5.268, 13.332], [5.911, 2.276, 18.715], [3.587, 2.566, 12.8], [4.768, 6.544, 13.352], [3.854, -0.606, 20.901], [0.495, 2.74, 14.31], [6.073, -0.465, 18.225], [9.001, 7.457, 19.632], [9.362, 2.155, 12.97]]}, "run_times": ["melt and quench of 2 cells with the learned potential PET-MAD, 64 runs (167 atoms): 2,367 to 5,486 s each on 4 vCPUs (AMD EPYC, Intel Xeon).", "r²SCAN relaxation, 128 runs (167 atoms): 151 to 1,305 s each on 16 vCPUs (AMD EPYC, Intel Xeon).", "HSE06 single point, 4 runs (167 atoms): 779 to 1,494 s each on 16 vCPUs (AMD EPYC, Intel Xeon)."]}